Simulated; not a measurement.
{"formula": "CaPd3Sn2", "space_group": "C2/m", "property": "relaxed structure and formation energy", "method": {"name": "r²SCAN", "program": "dft", "known_error": "On alloys and other crystals with few anions or none in our tests, it missed measured formation enthalpies by 0.05 eV per atom and volumes by 1.5% on average. Its competing phases and elements may have used any of our builds. Put on one zero, their energies agreed within 0.13 meV per atom in nine of ten, but about one magnetic run in fifty ended in another state."}, "notes": ["A learned potential took the relaxation's first steps, and DFT finished it. No distortion of lower symmetry was looked for, except any that an order of spins or orbitals brings, so the crystal may be unstable against one.", "The values with spin–orbit coupling rest on a further run, with no atom moved. All the others leave it out.", "The hull is built from a list of measured and predicted phases of these elements, in the same method. Most of those were relaxed by a learned potential and then loosely by DFT, which in a few left the potential's cell as it was.", "In our tests the cohesive energies of 22 transition metals missed by 0.4 eV per atom on average, and a compound carries its elements' errors in proportion.", "The states at the Fermi level are averaged over about 0.1 eV.", "A label such as Ca1 counts that element's sites, in the structure's order.", "The formation energy is relative to fcc Ca, fcc Pd (ferromagnetic in r²SCAN, unlike the real metal; the moments lower that metal by about 10 meV per Pd atom) and grey Sn.", "r²SCAN puts grey tin, the reference for Sn, about 0.1 eV per atom too far below white tin, the metal (against the real difference in Mehl et al., arXiv:2010.07168). So a metal's formation energy can be about 0.1 eV too high for each Sn atom, as our fit to measured intermetallics also finds, with a wide scatter. That changes its energy above the hull only where elemental Sn is a competing phase."], "values": {"formation_energy_eV_per_atom": -0.665, "energy_above_hull_meV_per_atom": 36, "cohesive_energy_eV_per_atom": 4.15, "band_gap_eV": 0.0, "states_at_fermi_level_per_eV_per_atom": 0.46, "unenhanced_sommerfeld_coefficient_mJ_per_K2_per_mol_of_atoms": 1.09, "density_g_per_cm3": 8.06, "volume_Å3_per_atom": 20.49, "magnetic_order": "none", "formation_energy_with_spin_orbit_eV_per_atom": -0.662, "band_gap_with_spin_orbit_eV": 0.0, "states_at_fermi_level_with_spin_orbit_per_eV_per_atom": 0.46, "dimensions_of_bonding": 3, "is_polar": false, "nearest_neighbours_Å": {"Pd–Sn": 2.61, "Ca–Pd": 3.15, "Ca–Sn": 3.26}, "neighbours": {"Ca1": "6 Pd (4 at 3.15 and 2 at 3.23 Å) and 6 Sn (2 at 3.28 and 4 at 3.33 Å)", "Ca2": "6 Sn (2 at 3.26, 2 at 3.29 and 2 at 3.35 Å) and 7 Pd at 3.28 to 3.64 Å", "Pd1": "4 Sn (2 at 2.61 and 2 at 2.75 Å) and 4 Pd at 2.98 Å", "Pd2": "4 Sn (2 at 2.66 and 2 at 2.81 Å), 5 Pd (1 at 2.93 and 4 at 2.98 Å) and 2 Ca at 3.23 and 3.62 Å", "Pd3": "4 Sn (1 at 2.62, 1 at 2.66 and 2 at 2.67 Å), 5 Pd (1 at 2.93, 2 at 3.01 and 2 at 3.20 Å) and 3 Ca (2 at 3.39 and 1 at 3.55 Å)", "Pd4": "4 Sn (1 at 2.65, 1 at 2.66 and 2 at 2.68 Å), 3 Pd (1 at 2.92 and 2 at 3.14 Å) and 3 Ca (2 at 3.28 and 1 at 3.64 Å)", "Pd5": "4 Sn (1 at 2.65, 2 at 2.72 and 1 at 2.82 Å), 5 Pd (1 at 2.92, 2 at 2.98 and 2 at 3.20 Å) and 2 Ca at 3.15 Å", "Sn1": "6 Pd (2 at 2.66, 2 at 2.68 and 2 at 2.72 Å) and 3 Ca (1 at 3.28 and 2 at 3.35 Å)", "Sn2": "7 Pd at 2.61 to 2.81 Å and 2 Ca at 3.29 Å", "Sn3": "5 Pd at 2.65 to 2.82 Å and 4 Ca (2 at 3.26 and 2 at 3.33 Å)"}, "shortest_distances_of_other_pairs_Å": {"Sn–Sn": 3.45}, "lowest_mixture_of_other_formulas": [{"formula": "CaPd6Sn4", "space_group": "P-6m2", "share_of_atoms": 0.458, "formation_energy_eV_per_atom": -0.613, "structure_is_from": "Alexandria"}, {"formula": "CaPd4Sn2", "space_group": "I4/mcm", "share_of_atoms": 0.292, "formation_energy_eV_per_atom": -0.673, "structure_is_by_analogy": true}, {"formula": "CaPdSn", "space_group": "Pnma", "share_of_atoms": 0.25, "formation_energy_eV_per_atom": -0.843, "structure_is_from": "the Materials Project"}], "energy_above_that_mixture_meV_per_atom": 22}, "structure": {"cell": {"a": 17.726, "b": 4.237, "c": 10.22, "beta": 106.05}, "sites": [["Ca", "2a", 0, 0, 0], ["Ca", "4i", 0.1666, 0, 0.7122], ["Pd", "2d", 0, 0.5, 0.5], ["Pd", "4i", 0.0426, 0, 0.3279], ["Pd", "4i", 0.2144, 0, 0.3971], ["Pd", "4i", 0.3178, 0, 0.0367], ["Pd", "4i", 0.3897, 0, 0.8113], ["Sn", "4i", 0.191, 0, 0.1282], ["Sn", "4i", 0.3615, 0, 0.5426], ["Sn", "4i", 0.457, 0, 0.2202]], "relaxed_in": "r²SCAN", "before_relaxation": {"source": "a calculated one from the Alexandria database", "space_group": "C2/m", "cell": {"a": 17.95, "b": 4.241, "c": 10.252, "beta": 105.33}, "sites": [["Ca", "2a", 0, 0, 0], ["Ca", "4i", 0.17, 0, 0.7143], ["Pd", "2d", 0, 0.5, 0.5], ["Pd", "4i", 0.0421, 0, 0.3279], ["Pd", "4i", 0.2151, 0, 0.3978], ["Pd", "4i", 0.317, 0, 0.0384], ["Pd", "4i", 0.3927, 0, 0.8136], ["Sn", "4i", 0.1889, 0, 0.1278], ["Sn", "4i", 0.3617, 0, 0.5419], ["Sn", "4i", 0.4547, 0, 0.2204]]}}, "notes_on_the_results": {"notes": ["The crystal lies 36 meV per atom above another structure of this formula, one built by analogy with a form of CePd₃Sn₂, in space group Pnma. That structure has a formation energy of −0.701 eV per atom and 19.6 Å³ per atom, and is listed with 24 atoms in its primitive cell. On its own mesh of k-points, that structure's gap is zero in r²SCAN.", "The relaxed crystal is itself among the listed phases, one from Alexandria.", "No lower state came from starting with parallel or opposed spins."]}, "run_times": {"relaxation_and_ground_state": ["The learned potential PET-MAD, first guess at the structure, which DFT may not use (18 atoms): 9 s on 4 vCPUs (AMD EPYC).", "r²SCAN single point, 11 runs: from 12 s (18 atoms, 24 k-points, spin-polarised) to 2.7 min (36 atoms, 48 k-points, spin-polarised, light settings) on 4 vCPUs, summing to 13 min.", "r²SCAN relaxation (18 atoms, 120 k-points, 5 steps): 84 s on 4 vCPUs (Intel Xeon 6975P-C).", "r²SCAN single point with band energies (18 atoms, 144 k-points, bands at 204 k-points): 4.8 min on 4 vCPUs (Intel Xeon Platinum 8488C).", "r²SCAN single point with density of states (18 atoms, 60 k-points, 480-point k-mesh for the density of states): 2.6 min on 4 vCPUs (Intel Xeon Platinum 8488C).", "r²SCAN+SOC single point with density of states (18 atoms, 60 k-points, 480-point k-mesh for the density of states): 2.0 min on 16 vCPUs (Intel Xeon 6975P-C).", "Together these used 2.0 vCPU-hours."]}}